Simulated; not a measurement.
{"formula": "MnPt2Zn", "space_group": "P4/mmm", "property": "orbital make-up of the electronic states", "method": {"name": "r²SCAN, with Löwdin's projections of the states", "program": "our DFT code", "known_error": "In our tests on 61 crystals, our DFT code and VASP agreed within 0.05 eV on a centre and 1 point on a share nine times in ten, but another choice of orbitals often changes a share by 10 to 60% of itself, and typically moves a centre by 0.1 eV, or by 0.3 for an early metal's d and 0.7 for a metal's p."}, "notes": ["Our DFT code projects the states on free atoms' orbitals, made orthogonal by Löwdin's method, and our own script averages over energy, so counts and shares are approximate.", "A shell's centre is the mean energy of the middle 80% of its filled states, over all its element's atoms, and its marks are the means around their 10% and 90% points. Its count includes its share of the bonds, so a formally empty shell has one too.", "In our tests against measurement (in arXiv:1505.05245 and arXiv:2007.11150), r²SCAN put the d states of Zn and Cd 1.6 to 3.2 eV too high.", "Energies are from the Fermi level, and states are counted down to −12 eV, or −17 for Zn 3d. A shell may have gaps between its marks, so its centre is a mean and needn't be a level. Weight in a distant band can pull a mark far out, and the centre too.", "Densities of states are of both spins, and are converged to about 5%, except beside narrow peaks and in dips. Those at the Fermi level are averaged over about 0.1 eV, so beside a steep edge they take in its tail.", "These states are calculated without spin–orbit coupling, which would split Pt 5d.", "The remaining notes are on the crystal's structure and ground state.", "r²SCAN can give a metal moments that are too large, or that the real one lacks, and can choose the wrong order."], "caution": "Some of these results are doubtful; see the notes after them.", "structure": {"cell": {"a": 4.042, "c": 3.554}, "sites": [["Mn", "1a", 0, 0, 0], ["Pt", "2e", 0, 0.5, 0.5], ["Zn", "1c", 0.5, 0.5, 0]], "relaxed_in": "r²SCAN", "starting_structure": "a calculated one from the Alexandria database"}, "values": {"filled_shells": {"Mn 3d": {"electrons_per_atom": 5.5, "centre_eV": -2.99, "lower_mark_eV": -5.2, "upper_mark_eV": -1.2}, "Pt 5d": {"electrons_per_atom": 9.2, "centre_eV": -3.49, "lower_mark_eV": -5.8, "upper_mark_eV": -1.5}, "Zn 3d": {"electrons_per_atom": 10.0, "centre_eV": -7.39, "lower_mark_eV": -7.7, "upper_mark_eV": -6.3}}, "states_at_the_fermi_level_per_eV_per_atom": 0.26, "mean_states_per_eV_per_atom_in_ranges_from_the_fermi_level": {"−1.5 to 0 eV": 0.57, "−0.3 to 0 eV": 0.26, "0 to 0.3 eV": 0.27, "0 to 1.5 eV": 0.34}, "shares_at_the_fermi_level_percent": {"Pt 5d": 35, "Mn 3d": 14, "Zn 3d": 1, "the rest": 50}, "states_at_the_fermi_level_per_eV_per_atom_of_its_element": {"Mn 3d": 0.15, "Pt 5d": 0.19, "Zn 3d": 0.011}}, "ground_state": {"method": "r²SCAN", "program": "our DFT code", "energy_above_hull_meV_per_atom": 23, "magnetic_order": "antiferromagnetic"}, "notes_on_the_results": {"notes": ["Within 1.5 eV of the Fermi level the density of states, per eV and atom and averaged over about 0.1 eV, is highest (1.15) at −1.45 eV. Within 1.5 eV of the Fermi level it is lowest (0.22) at +0.75 eV.", "The rest of the states lies in shells that aren't named, such as most elements' outer s, or in no orbital, as between the atoms. At the Fermi level it is so large that the named shells are a poor description. Most metals' empty p shells aren't projected on, so their neighbours' counts and shares take in part of that weight.", "The remaining notes are on the crystal's structure and ground state.", "The crystal lies 23 meV per atom above another structure of this formula, one from the Materials Project in space group I4/mmm."]}, "run_times": {"this_property": ["Our DFT code, r²SCAN single point with density of states (8 atoms, 360 k-points, 2,736-point k-mesh for the density of states, spin-polarised): 29 s on 16 vCPUs (AMD EPYC)."]}}